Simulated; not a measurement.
{"material": "amorphous SiO₂/largely crystalline HfO₂ with an oxide layer of 75% Al and 25% Eu", "family": "dipole layers between amorphous silica and largely crystalline hafnia", "design": {"dopant": "Eu", "codopant": "Al", "share": 75}, "added_cations_1e14_per_cm2": {"Al": 5.44, "Eu": 1.81}, "method": "Learned potentials made this structure. NEP89 quenched the two films, and PET-MAD relaxed them, and then, with every mass set to 25 u, melted the middle of the stack at 5000 K, held it at 3200 K for 4.5 ps, cooled it to 1400 K in 9 ps and then to 100 K, and relaxed it. r²SCAN in VASP at 420 eV (PAW, Γ point, dipole correction) then relaxed it for up to 12 steps, towards 0.12 eV/Å. Atoms tagged 0 stayed where the potentials put them, and those tagged 2 moved as one body. A threshold shift is the vacuum step of a blank, which is the same stack with a layer of HfO₂, less this stack's. The learned potential is poor for open 4f shells, so it melted Y in place of Eu, and only the DFT relaxation tells the two apart. There Eu is trivalent, with its 4f electrons held in the core, so their levels are left out of the gap. Our DFT code has no PAW file of Eu, Gd or Yb with 4f in the core, so VASP calculated these cells. The undoped ones are our DFT code's.", "check_against_measurements": "This method missed its check: for six elements, differences between mean shifts were 0.32 V off, where 0.25 was allowed and predicting no change gives 0.44. That supports a large change's direction, and not its size. The other quantities are unchecked. Measured with Al alone, in other stacks: +40 mV for each 10¹⁴/cm² (Suarez-Segovia et al., IEEE Electron Device Letters), and +0.12 V for 0.56 nm of its oxide (Zheng et al., IEEE Transactions on Electron Devices, 2022). No measured shift was compared for Eu.", "limits": "There is no silicon channel, gate metal or fixed charge, and the layer was put at the interface by hand. The potentials have no explicit long-range electrostatics. PET-MAD's energies favour large dipoles more than r²SCAN's do, so it probably exaggerates differences between layers. The slab's free faces can set its gap. The melt's height is fixed by an assumed volume for each oxide, which the added thickness mostly repeats.", "note": "This is one small glass. Its step scatters from glass to glass by 0.6 to 1.2 V, depending on the layer, so only the mean of many is a prediction. A state's shares are of its weight inside VASP's PAW spheres, and another division would give other shares.", "zero_of_the_shifts": "The blank only adds HfO₂ to HfO₂, which should shift nothing, yet its vacuum step lies 0.26 ± 0.05 V from that of the stack with no layer, for an unknown cause. So the zero of these shifts is unsure by about that much, and those from the blank were mostly more negative than the measured ones.", "threshold_shift_of_all_cells_V": {"mean": 0.061, "standard_error": 0.088, "cells": 125, "mean_from_the_stack_with_no_layer": 0.329}, "r2SCAN": {"vacuum_step_hafnia_less_silica_eV": -1.659, "slab_gap_eV": 4.117, "highest_filled_state_shares": {"Si": 0.0, "O": 0.98, "Hf": 0.01, "Al": 0.0, "Eu": 0.01}, "lowest_empty_state_shares": {"Si": 0.0, "O": 0.17, "Hf": 0.82, "Al": 0.0, "Eu": 0.0}, "threshold_shift_V": -0.254, "largest_force_left_eV_per_angstrom": 0.106, "dopants": {"Al": {"effective_coordination_number": 4.04, "oxygen_bond_angstrom": 1.807, "share_of_its_oxygens_on_Si": 0.44, "share_of_its_oxygens_on_Hf": 0.44}, "Eu": {"effective_coordination_number": 5.39, "oxygen_bond_angstrom": 2.294, "share_of_its_oxygens_on_Si": 0.33, "share_of_its_oxygens_on_Hf": 0.58}}, "Si_O_Si_bridges": 42, "oxygens_on_one_Si": 12, "O_O_bonds": 0}, "structure_from_the_learned_potentials": {"cell_angstrom": [10.5, 10.5, 28.0], "elements": "Si Si O O O O Si Si O Si Si Si O O Si O O O O O Si Si Si O Si Si O O Si Si O Si O O O O O Si Si O O O O O O O O O O O Si O Si O O O Si O O O Si O O O O O O O O Si Si O O O O O O O O Hf Hf O Hf Hf O O Hf O O Hf Hf O O O Hf O O O O O O O Hf O O Hf Hf Hf Hf O O Hf Hf O O O Hf Hf O O O O O O Hf O O Hf Hf O O O O Hf O O Hf O O O Hf O Hf O O O Al O Al Al O O O Al O O Eu Al O Eu O O O Al", "tags": "01010001011101111101010101100000111011110001101110110101101000011001101012222211222222211221121212121111111222211221222111212212121221111122111111111111111111111111", "positions_angstrom": [[0.085, 1.847, 6.101], [1.012, 8.077, 9.167], [5.733, 1.923, 8.764], [4.318, 3.301, 12.304], [9.48, 2.924, 5.47], [9.494, 8.159, 6.041], [8.336, 3.964, 6.097], [1.126, 8.408, 12.339], [6.788, 7.422, 5.811], [3.957, 4.154, 11.012], [6.941, 2.144, 9.816], [6.429, 0.332, 12.192], [6.843, 3.628, 5.522], [3.625, 9.329, 11.97], [4.769, 8.578, 11.146], [2.684, 5.106, 11.354], [7.954, 10.331, 12.564], [2.886, 1.337, 13.76], [8.656, 5.58, 5.992], [7.694, 7.75, 12.868], [0.212, 9.227, 6.392], [10.231, 3.357, 11.378], [4.4, 2.756, 8.369], [6.086, 3.567, 14.404], [8.275, 7.118, 6.473], [8.702, 7.279, 9.572], [1.326, 8.596, 10.714], [4.267, 8.167, 5.03], [3.259, 9.254, 5.78], [3.869, 7.798, 8.148], [1.657, 8.867, 5.669], [5.261, 3.991, 5.783], [7.798, 1.598, 15.202], [7.774, 6.175, 10.278], [1.561, 6.869, 12.904], [4.216, 2.88, 5.158], [5.999, 9.621, 11.199], [7.019, 0.419, 15.908], [6.467, 6.742, 12.916], [0.909, 2.39, 11.921], [1.594, 2.156, 5.552], [10.28, 0.24, 5.905], [2.362, 7.375, 8.576], [4.588, 8.099, 9.596], [5.378, 0.761, 13.394], [8.092, 7.309, 8.093], [8.331, 1.584, 9.198], [3.622, 3.261, 9.683], [7.206, 3.712, 10.064], [3.715, 9.208, 7.35], [6.751, 5.044, 10.779], [8.555, 8.624, 10.48], [5.203, 6.975, 5.709], [5.165, 5.147, 10.497], [8.313, 3.641, 7.677], [10.051, 8.665, 12.614], [8.548, 8.889, 12.093], [0.012, 2.103, 7.703], [10.299, 7.0, 9.379], [4.516, 6.73, 7.149], [3.172, 1.799, 5.829], [5.078, 5.465, 5.083], [3.427, 1.845, 7.44], [0.113, 4.87, 11.975], [10.092, 3.505, 9.767], [3.462, 0.288, 5.273], [4.916, 3.97, 7.395], [5.971, 6.663, 14.509], [6.527, 1.622, 11.263], [9.313, 2.744, 8.571], [1.578, 5.258, 12.511], [0.502, 9.185, 8.011], [3.01, 0.666, 17.326], [4.358, 4.229, 21.158], [1.882, 2.474, 22.915], [4.691, 5.979, 22.969], [9.941, 2.472, 22.97], [1.882, 5.976, 22.916], [5.714, 9.575, 18.925], [9.541, 5.997, 16.752], [3.248, 9.476, 21.442], [7.131, 9.478, 22.914], [5.836, 7.725, 22.544], [0.584, 4.221, 22.545], [4.358, 0.727, 21.158], [1.83, 7.727, 20.957], [0.583, 7.723, 22.544], [2.924, 6.08, 19.309], [8.251, 9.428, 19.35], [0.587, 0.722, 22.545], [8.499, 9.475, 21.442], [5.524, 7.824, 17.034], [7.99, 0.258, 17.266], [9.611, 0.724, 21.157], [4.177, 2.358, 17.402], [7.081, 7.722, 20.957], [1.956, 4.219, 13.787], [1.882, 9.474, 22.915], [0.516, 5.865, 18.436], [7.132, 5.978, 22.917], [3.343, 5.9, 15.718], [2.995, 9.507, 19.284], [7.236, 4.24, 18.746], [0.042, 2.456, 14.773], [5.795, 2.553, 18.602], [1.535, 7.672, 18.832], [1.728, 4.21, 18.803], [3.247, 5.978, 21.442], [5.833, 0.725, 22.545], [4.69, 9.475, 22.969], [7.128, 2.474, 22.914], [4.2, 9.512, 17.613], [9.562, 9.415, 17.737], [9.941, 5.973, 22.967], [1.831, 4.226, 20.959], [5.686, 6.156, 19.137], [8.498, 2.472, 21.443], [8.498, 5.973, 21.442], [4.688, 2.479, 22.97], [0.173, 0.58, 17.217], [3.01, 2.334, 19.26], [8.922, 4.022, 17.392], [9.608, 4.221, 21.158], [8.161, 2.424, 19.343], [3.248, 2.478, 21.442], [7.08, 0.725, 20.958], [0.517, 2.538, 18.79], [5.833, 4.227, 22.546], [10.223, 2.525, 16.784], [7.078, 4.227, 20.959], [3.006, 7.828, 17.406], [1.831, 0.728, 20.957], [9.609, 7.724, 21.155], [6.959, 7.688, 18.82], [8.22, 5.967, 19.262], [3.513, 4.237, 17.771], [6.893, 0.827, 18.906], [0.433, 6.012, 15.451], [4.359, 7.727, 21.156], [9.941, 9.473, 22.969], [1.574, 0.734, 18.862], [1.34, 3.727, 16.716], [4.316, 6.082, 17.677], [4.054, 9.077, 15.043], [8.203, 5.247, 15.246], [8.846, 2.948, 12.04], [6.451, 5.014, 15.332], [6.866, 9.49, 15.204], [3.403, 10.119, 13.564], [1.421, 2.349, 13.574], [8.379, 7.699, 17.29], [5.218, 7.296, 12.074], [0.44, 8.108, 17.017], [5.637, 8.273, 15.303], [5.576, 0.721, 16.759], [1.77, 9.238, 13.604], [8.326, 3.296, 13.992], [2.555, 4.346, 15.512], [3.792, 3.007, 15.478], [1.909, 7.588, 15.315], [6.892, 5.25, 12.425], [6.04, 4.888, 17.028], [0.445, 9.442, 19.209], [4.634, 2.496, 13.832]]}, "structure_after_r2SCAN": {"cell_angstrom": [10.5, 10.5, 28.0], "elements": "Si Si O O O O Si Si O Si Si Si O O Si O O O O O Si Si Si O Si Si O O Si Si O Si O O O O O Si Si O O O O O O O O O O O Si O Si O O O Si O O O Si O O O O O O O O Si Si O O O O O O O O Hf Hf O Hf Hf O O Hf O O Hf Hf O O O Hf O O O O O O O Hf O O Hf Hf Hf Hf O O Hf Hf O O O Hf Hf O O O O O O Hf O O Hf Hf O O O O Hf O O Hf O O O Hf O Hf O O O Al O Al Al O O O Al O O Eu Al O Eu O O O Al", "tags": "01010001011101111101010101100000111011110001101110110101101000011001101012222211222222211221121212121111111222211221222111212212121221111122111111111111111111111111", "positions_angstrom": [[0.085, 1.847, 6.101], [1.015, 8.082, 9.143], [5.733, 1.923, 8.764], [4.31, 3.329, 12.247], [9.48, 2.924, 5.47], [9.494, 8.159, 6.041], [8.336, 3.964, 6.097], [1.15, 8.432, 12.263], [6.788, 7.422, 5.811], [3.936, 4.174, 10.959], [6.95, 2.145, 9.801], [6.449, 0.314, 12.127], [6.843, 3.628, 5.522], [3.686, 9.306, 11.912], [4.828, 8.576, 11.077], [2.649, 5.118, 11.266], [7.955, 10.305, 12.53], [2.921, 1.322, 13.628], [8.656, 5.58, 5.992], [7.777, 7.698, 12.827], [0.212, 9.227, 6.392], [10.278, 3.331, 11.277], [4.4, 2.756, 8.369], [6.097, 3.512, 14.282], [8.275, 7.118, 6.473], [8.718, 7.277, 9.556], [1.339, 8.653, 10.658], [4.267, 8.167, 5.03], [3.259, 9.254, 5.78], [3.869, 7.798, 8.148], [1.657, 8.867, 5.669], [5.261, 3.991, 5.783], [7.823, 1.546, 15.022], [7.777, 6.182, 10.258], [1.541, 6.866, 12.792], [4.216, 2.88, 5.158], [6.039, 9.64, 11.087], [7.034, 0.363, 15.709], [6.533, 6.712, 12.843], [1.005, 2.408, 11.77], [1.594, 2.156, 5.552], [10.28, 0.24, 5.905], [2.362, 7.375, 8.576], [4.633, 8.071, 9.557], [5.364, 0.704, 13.318], [8.092, 7.309, 8.093], [8.347, 1.581, 9.206], [3.601, 3.26, 9.66], [7.202, 3.717, 10.021], [3.715, 9.208, 7.35], [6.739, 5.05, 10.708], [8.576, 8.625, 10.454], [5.203, 6.975, 5.709], [5.15, 5.163, 10.447], [8.313, 3.641, 7.677], [10.088, 8.701, 12.59], [8.585, 8.881, 12.064], [0.012, 2.103, 7.703], [10.315, 6.991, 9.387], [4.516, 6.73, 7.149], [3.172, 1.799, 5.829], [5.078, 5.465, 5.083], [3.427, 1.845, 7.44], [0.067, 4.832, 11.962], [10.117, 3.579, 9.692], [3.462, 0.288, 5.273], [4.916, 3.97, 7.395], [5.967, 6.612, 14.399], [6.541, 1.644, 11.262], [9.313, 2.744, 8.571], [1.551, 5.248, 12.433], [0.502, 9.185, 8.011], [3.025, 0.602, 17.118], [4.356, 4.149, 20.914], [1.88, 2.393, 22.671], [4.689, 5.898, 22.725], [9.938, 2.391, 22.726], [1.88, 5.896, 22.672], [5.72, 9.523, 18.7], [9.526, 5.95, 16.564], [3.246, 9.395, 21.198], [7.129, 9.397, 22.67], [5.834, 7.644, 22.3], [0.582, 4.14, 22.301], [4.356, 0.646, 20.914], [1.828, 7.646, 20.713], [0.581, 7.642, 22.3], [2.905, 6.001, 19.1], [8.254, 9.365, 19.129], [0.584, 0.641, 22.301], [8.497, 9.394, 21.198], [5.535, 7.752, 16.872], [8.007, 0.179, 17.058], [9.608, 0.643, 20.913], [4.187, 2.296, 17.236], [7.079, 7.642, 20.713], [1.969, 4.193, 13.675], [1.88, 9.394, 22.671], [0.528, 5.782, 18.229], [7.13, 5.897, 22.673], [3.396, 5.824, 15.567], [2.996, 9.45, 19.066], [7.267, 4.13, 18.518], [0.091, 2.386, 14.609], [5.813, 2.483, 18.406], [1.529, 7.592, 18.622], [1.731, 4.139, 18.585], [3.245, 5.898, 21.199], [5.831, 0.644, 22.301], [4.688, 9.394, 22.725], [7.126, 2.394, 22.67], [4.199, 9.449, 17.404], [9.569, 9.349, 17.54], [9.939, 5.892, 22.723], [1.829, 4.145, 20.715], [5.658, 6.146, 18.965], [8.495, 2.392, 21.199], [8.496, 5.892, 21.198], [4.686, 2.398, 22.726], [0.184, 0.498, 17.014], [3.016, 2.254, 19.047], [8.941, 3.936, 17.15], [9.606, 4.14, 20.914], [8.183, 2.329, 19.102], [3.246, 2.397, 21.198], [7.078, 0.644, 20.714], [0.536, 2.453, 18.58], [5.831, 4.146, 22.302], [10.25, 2.44, 16.6], [7.076, 4.146, 20.715], [3.018, 7.758, 17.243], [1.829, 0.647, 20.713], [9.607, 7.643, 20.911], [6.95, 7.627, 18.596], [8.207, 5.874, 19.016], [3.53, 4.17, 17.603], [6.901, 0.747, 18.676], [0.42, 5.906, 15.275], [4.357, 7.646, 20.912], [9.938, 9.392, 22.725], [1.582, 0.648, 18.637], [1.374, 3.63, 16.543], [4.317, 6.014, 17.516], [4.095, 9.07, 14.962], [8.173, 5.29, 15.108], [8.911, 2.798, 11.878], [6.435, 4.97, 15.192], [6.88, 9.424, 15.024], [3.467, 10.124, 13.475], [1.47, 2.32, 13.428], [8.378, 7.652, 17.096], [5.312, 7.307, 11.997], [0.422, 8.012, 16.843], [5.658, 8.216, 15.165], [5.604, 0.679, 16.574], [1.83, 9.247, 13.512], [8.379, 3.305, 13.832], [2.589, 4.283, 15.374], [3.819, 2.957, 15.341], [1.92, 7.531, 15.148], [6.921, 5.207, 12.357], [6.051, 4.812, 16.885], [0.452, 9.366, 18.998], [4.642, 2.462, 13.724]]}, "run_times": ["melt and quench of 2 cells with the learned potential PET-MAD, 64 runs (164 atoms): 3,118 to 6,490 s each on 4 vCPUs (AMD EPYC).", "r²SCAN relaxation in VASP, 128 runs (164 atoms): 824 to 10,440 s each on 16 vCPUs (AMD EPYC, Intel Xeon).", "HSE06 single point in VASP, 4 runs (164 atoms): 1,146 to 2,116 s each on 16 vCPUs (AMD EPYC)."]}